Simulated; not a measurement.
{"series": "Responses to fields and strains: ZrO2 with n Mg on cation sites and n W on cation sites, in a cell of 32 formula units, stress-free", "what_changes": "the number n", "about": "These values are gathered from the members' own records, and the series may have further members that aren't given here. A pair of members is compared in the methods that have both. The methods disagree on it if two put it in opposite orders, each by more than any stated margin, and it's otherwise too close to tell if one is within that margin. Signs are counted likewise. A percentage is null where the mean size is within the margin. Agreement between methods doesn't show that they're right.", "quantities": [{"quantity": "the polar phase's mean static permittivity", "methods_and_checks": ["DFT, for one domain at 0 K, from structures that the learned potential PET-MAD proposed. Each functional has its own relaxations. Against measurements, the static permittivity of stress-free cells in r²SCAN+rVV10 had errors of −31 to +145% (8 values) in HfO2 and its alloys and −11 to +27% (6 values) in ZrO2 and its alloys."], "members": [{"member": "n = 0 (Zr32O64)", "r²SCAN+rVV10": 25.0, "r²SCAN": 25.8, "PBEsol": 26.4, "LDA": 24.5, "HSE06": 24.8}, {"member": "n = 1 (Zr30MgWO64)", "r²SCAN+rVV10": 25.8, "r²SCAN": 26.9, "PBEsol": 27.1, "LDA": 25.1, "HSE06": 25.9}, {"member": "n = 2 (Zr28Mg2W2O64)", "r²SCAN+rVV10": 26.0, "r²SCAN": 27.4, "PBEsol": 27.3, "LDA": 25.3, "HSE06": 26.7}], "agreement": {"margin": 0.3, "all methods": {"on_each_member's_sign": {"agree": 3, "disagree": 0}, "on_each_pair's_order": {"agree": 2, "disagree": 0, "too_close_to_tell": 1}}, "r²SCAN against r²SCAN+rVV10": {"on_each_member's_sign": {"agree": 3, "disagree": 0}, "on_each_pair's_order": {"agree": 2, "disagree": 0, "too_close_to_tell": 1}, "mean_difference": 1.1, "mean_absolute_difference_as_percent_of_the_mean_size": 4.3, "mean_absolute_difference_in_changes_between_members_as_percent_of_their_mean_size": 60.0}, "PBEsol against r²SCAN+rVV10": {"on_each_member's_sign": {"agree": 3, "disagree": 0}, "on_each_pair's_order": {"agree": 2, "disagree": 0, "too_close_to_tell": 1}, "mean_difference": 1.33, "mean_absolute_difference_as_percent_of_the_mean_size": 5.2, "mean_absolute_difference_in_changes_between_members_as_percent_of_their_mean_size": 10.0}, "LDA against r²SCAN+rVV10": {"on_each_member's_sign": {"agree": 3, "disagree": 0}, "on_each_pair's_order": {"agree": 2, "disagree": 0, "too_close_to_tell": 1}, "mean_difference": -0.633, "mean_absolute_difference_as_percent_of_the_mean_size": 2.5, "mean_absolute_difference_in_changes_between_members_as_percent_of_their_mean_size": 20.0}, "HSE06 against r²SCAN+rVV10": {"on_each_member's_sign": {"agree": 3, "disagree": 0}, "on_each_pair's_order": {"agree": 2, "disagree": 0, "too_close_to_tell": 1}, "mean_difference": 0.2, "mean_absolute_difference_as_percent_of_the_mean_size": 1.3, "mean_absolute_difference_in_changes_between_members_as_percent_of_their_mean_size": 90.0}}}, {"quantity": "the polar phase's e33, in C/m²", "methods_and_checks": ["DFT, for one domain at 0 K, from structures that the learned potential PET-MAD proposed. Each functional has its own relaxations. Signs are for an axis along the polarisation, as counted from the fluorite structure. This quantity wasn't checked against measurements in HfO2 or ZrO2."], "members": [{"member": "n = 0 (Zr32O64)", "r²SCAN+rVV10": -1.66, "r²SCAN": -1.48, "PBEsol": -1.56, "LDA": -1.78, "HSE06": -1.41}, {"member": "n = 1 (Zr30MgWO64)", "r²SCAN+rVV10": -1.77, "r²SCAN": -1.72, "PBEsol": -1.63, "LDA": -1.8, "HSE06": -1.67}, {"member": "n = 2 (Zr28Mg2W2O64)", "r²SCAN+rVV10": -1.8, "r²SCAN": -1.81, "PBEsol": -1.65, "LDA": -1.82, "HSE06": -1.86}], "agreement": {"margin": 0.015, "all methods": {"on_each_member's_sign": {"agree": 3, "disagree": 0}, "on_each_pair's_order": {"agree": 3, "disagree": 0}}, "r²SCAN against r²SCAN+rVV10": {"on_each_member's_sign": {"agree": 3, "disagree": 0}, "on_each_pair's_order": {"agree": 3, "disagree": 0}, "mean_difference": 0.0733, "mean_absolute_difference_as_percent_of_the_mean_size": 4.6, "mean_absolute_difference_in_changes_between_members_as_percent_of_their_mean_size": 135.7}, "PBEsol against r²SCAN+rVV10": {"on_each_member's_sign": {"agree": 3, "disagree": 0}, "on_each_pair's_order": {"agree": 3, "disagree": 0}, "mean_difference": 0.13, "mean_absolute_difference_as_percent_of_the_mean_size": 7.5, "mean_absolute_difference_in_changes_between_members_as_percent_of_their_mean_size": 35.7}, "LDA against r²SCAN+rVV10": {"on_each_member's_sign": {"agree": 3, "disagree": 0}, "on_each_pair's_order": {"agree": 3, "disagree": 0}, "mean_difference": -0.0567, "mean_absolute_difference_as_percent_of_the_mean_size": 3.3, "mean_absolute_difference_in_changes_between_members_as_percent_of_their_mean_size": 71.4}, "HSE06 against r²SCAN+rVV10": {"on_each_member's_sign": {"agree": 3, "disagree": 0}, "on_each_pair's_order": {"agree": 3, "disagree": 0}, "mean_difference": 0.0967, "mean_absolute_difference_as_percent_of_the_mean_size": 7.8, "mean_absolute_difference_in_changes_between_members_as_percent_of_their_mean_size": 221.4}}}, {"quantity": "the polar phase's d33 with its plane clamped, in pm/V", "methods_and_checks": ["DFT, for one domain at 0 K, from structures that the learned potential PET-MAD proposed. Each functional has its own relaxations. Signs are for an axis along the polarisation, as counted from the fluorite structure. This quantity wasn't checked against measurements in HfO2 or ZrO2."], "members": [{"member": "n = 0 (Zr32O64)", "r²SCAN+rVV10": -4.43, "r²SCAN": -3.9, "PBEsol": -4.29, "LDA": -4.76, "HSE06": -3.56}, {"member": "n = 1 (Zr30MgWO64)", "r²SCAN+rVV10": -4.83, "r²SCAN": -4.68, "PBEsol": -4.59, "LDA": -4.92, "HSE06": -4.39}, {"member": "n = 2 (Zr28Mg2W2O64)", "r²SCAN+rVV10": -5.0, "r²SCAN": -5.08, "PBEsol": -4.74, "LDA": -5.04, "HSE06": -5.16}], "agreement": {"margin": 0.05, "all methods": {"on_each_member's_sign": {"agree": 3, "disagree": 0}, "on_each_pair's_order": {"agree": 3, "disagree": 0}}, "r²SCAN against r²SCAN+rVV10": {"on_each_member's_sign": {"agree": 3, "disagree": 0}, "on_each_pair's_order": {"agree": 3, "disagree": 0}, "mean_difference": 0.2, "mean_absolute_difference_as_percent_of_the_mean_size": 5.3, "mean_absolute_difference_in_changes_between_members_as_percent_of_their_mean_size": 107.0}, "PBEsol against r²SCAN+rVV10": {"on_each_member's_sign": {"agree": 3, "disagree": 0}, "on_each_pair's_order": {"agree": 3, "disagree": 0}, "mean_difference": 0.213, "mean_absolute_difference_as_percent_of_the_mean_size": 4.5, "mean_absolute_difference_in_changes_between_members_as_percent_of_their_mean_size": 21.1}, "LDA against r²SCAN+rVV10": {"on_each_member's_sign": {"agree": 3, "disagree": 0}, "on_each_pair's_order": {"agree": 3, "disagree": 0}, "mean_difference": -0.153, "mean_absolute_difference_as_percent_of_the_mean_size": 3.2, "mean_absolute_difference_in_changes_between_members_as_percent_of_their_mean_size": 50.9}, "HSE06 against r²SCAN+rVV10": {"on_each_member's_sign": {"agree": 3, "disagree": 0}, "on_each_pair's_order": {"agree": 3, "disagree": 0}, "mean_difference": 0.383, "mean_absolute_difference_as_percent_of_the_mean_size": 10.3, "mean_absolute_difference_in_changes_between_members_as_percent_of_their_mean_size": 180.7}}}, {"quantity": "the tetragonal phase's mean static permittivity", "methods_and_checks": ["DFT, for one domain at 0 K, from structures that the learned potential PET-MAD proposed. Each functional has its own relaxations. Against measurements, the static permittivity of stress-free cells in r²SCAN+rVV10 had errors of −31 to +145% (8 values) in HfO2 and its alloys and −11 to +27% (6 values) in ZrO2 and its alloys."], "members": [{"member": "n = 0 (Zr32O64)", "r²SCAN+rVV10": 48.7, "r²SCAN": 56.8, "PBEsol": 51.5, "LDA": 40.2, "HSE06": 52.3}, {"member": "n = 1 (Zr30MgWO64)", "note": "In HSE06 the tetragonal cell has distorted with the cell's own period, and only 77% of the Hf and Zr that could have eight bonds keep them. That can halve its permittivity. The other methods are in a less distorted form.", "r²SCAN+rVV10": 49.7, "r²SCAN": 57.7, "PBEsol": 52.4, "LDA": 45.2, "HSE06": 57.4}, {"member": "n = 2 (Zr28Mg2W2O64)", "note": "In every method the tetragonal cell has distorted with the cell's own period, and only 54 to 75% of the Hf and Zr that could have eight bonds keep them. That can halve its permittivity.", "r²SCAN+rVV10": 43.6, "r²SCAN": 48.7, "PBEsol": 44.8, "LDA": 41.6, "HSE06": 46.5}], "agreement": {"margin": 0.5, "all methods": {"on_each_member's_sign": {"agree": 3, "disagree": 0}, "on_each_pair's_order": {"agree": 2, "disagree": 1}}, "r²SCAN against r²SCAN+rVV10": {"on_each_member's_sign": {"agree": 3, "disagree": 0}, "on_each_pair's_order": {"agree": 3, "disagree": 0}, "mean_difference": 7.07, "mean_absolute_difference_as_percent_of_the_mean_size": 14.9, "mean_absolute_difference_in_changes_between_members_as_percent_of_their_mean_size": 49.2}, "PBEsol against r²SCAN+rVV10": {"on_each_member's_sign": {"agree": 3, "disagree": 0}, "on_each_pair's_order": {"agree": 3, "disagree": 0}, "mean_difference": 2.23, "mean_absolute_difference_as_percent_of_the_mean_size": 4.7, "mean_absolute_difference_in_changes_between_members_as_percent_of_their_mean_size": 26.2}, "LDA against r²SCAN+rVV10": {"on_each_member's_sign": {"agree": 3, "disagree": 0}, "on_each_pair's_order": {"agree": 2, "disagree": 1}, "mean_difference": -5.0, "mean_absolute_difference_as_percent_of_the_mean_size": 10.6, "mean_absolute_difference_in_changes_between_members_as_percent_of_their_mean_size": 106.6}, "HSE06 against r²SCAN+rVV10": {"on_each_member's_sign": {"agree": 3, "disagree": 0}, "on_each_pair's_order": {"agree": 3, "disagree": 0}, "mean_difference": 4.73, "mean_absolute_difference_as_percent_of_the_mean_size": 10.0, "mean_absolute_difference_in_changes_between_members_as_percent_of_their_mean_size": 78.7}}}, {"quantity": "the monoclinic phase's mean static permittivity", "methods_and_checks": ["DFT, for one domain at 0 K, from structures that the learned potential PET-MAD proposed. Each functional has its own relaxations. Against measurements, the static permittivity of stress-free cells in r²SCAN+rVV10 had errors of −31 to +145% (8 values) in HfO2 and its alloys and −11 to +27% (6 values) in ZrO2 and its alloys."], "members": [{"member": "n = 0 (Zr32O64)", "r²SCAN+rVV10": 19.8, "r²SCAN": 20.1, "PBEsol": 20.6, "LDA": 19.5, "HSE06": 19.2}, {"member": "n = 1 (Zr30MgWO64)", "r²SCAN+rVV10": 20.3, "r²SCAN": 20.6, "PBEsol": 21.1, "LDA": 19.9, "HSE06": 19.8}, {"member": "n = 2 (Zr28Mg2W2O64)", "r²SCAN+rVV10": 20.7, "r²SCAN": 21.2, "PBEsol": 21.7, "LDA": 20.3, "HSE06": 20.5}], "agreement": {"margin": 0.2, "all methods": {"on_each_member's_sign": {"agree": 3, "disagree": 0}, "on_each_pair's_order": {"agree": 3, "disagree": 0}}, "r²SCAN against r²SCAN+rVV10": {"on_each_member's_sign": {"agree": 3, "disagree": 0}, "on_each_pair's_order": {"agree": 3, "disagree": 0}, "mean_difference": 0.367, "mean_absolute_difference_as_percent_of_the_mean_size": 1.8, "mean_absolute_difference_in_changes_between_members_as_percent_of_their_mean_size": 22.2}, "PBEsol against r²SCAN+rVV10": {"on_each_member's_sign": {"agree": 3, "disagree": 0}, "on_each_pair's_order": {"agree": 3, "disagree": 0}, "mean_difference": 0.867, "mean_absolute_difference_as_percent_of_the_mean_size": 4.3, "mean_absolute_difference_in_changes_between_members_as_percent_of_their_mean_size": 22.2}, "LDA against r²SCAN+rVV10": {"on_each_member's_sign": {"agree": 3, "disagree": 0}, "on_each_pair's_order": {"agree": 3, "disagree": 0}, "mean_difference": -0.367, "mean_absolute_difference_as_percent_of_the_mean_size": 1.8, "mean_absolute_difference_in_changes_between_members_as_percent_of_their_mean_size": 11.1}, "HSE06 against r²SCAN+rVV10": {"on_each_member's_sign": {"agree": 3, "disagree": 0}, "on_each_pair's_order": {"agree": 3, "disagree": 0}, "mean_difference": -0.433, "mean_absolute_difference_as_percent_of_the_mean_size": 2.1, "mean_absolute_difference_in_changes_between_members_as_percent_of_their_mean_size": 44.4}}}]}